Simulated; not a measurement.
{"formula": "Pt3Au", "space_group": "Pm-3m", "property": "optical response and colour of a metal", "method": {"name": "r²SCAN", "program": "dft", "known_error": "In our tests on 21 metals, its reflectance near 633 nm missed the measured one by 4 percentage points in the median, but by 19 to 28 in copper, TiN and AuAl₂, and in an earlier test by 38 in VN."}, "notes": ["The spectrum is that of independent particles, without local fields or spin–orbit coupling. The free electrons' damping isn't calculated, but taken as 0.1 eV. The transitions between bands are smeared by 0.1 eV, and their lifetimes, which would smooth peaks and dips, are left out.", "A reflectance is a flat surface's at normal incidence, and the colour is that of its mirror reflection in daylight. They and ε are means over polarisations. The film is free-standing and has that mean ε, and the sunlight is AM1.5G. The sphere is far smaller than the wavelength, and a value for a range is a mean over photon energy.", "r²SCAN puts the filled d bands of Au too high, so any transitions from them begin too low, in a true metal by some tenths of an eV.", "The lowest plasmon is taken as the first energy at which ε₁ rises through zero with an ε₂ under 2, or under 5 if that zero is sharp."], "caution": "The crystal's structure or ground state is in some doubt; see the notes after the results.", "structure": {"cell": {"a": 3.982}, "sites": [["Pt", "3c", 0, 0.5, 0.5], ["Au", "1a", 0, 0, 0]], "relaxed_in": "r²SCAN", "starting_structure": "a calculated one from the Open Quantum Materials Database"}, "values": {"unscreened_plasma_energy_of_free_electrons_eV": 7.03, "lowest_plasmon_eV": null, "interband_onset_eV": null, "reflectance_percent": {"450 nm": 65, "550 nm": 72, "633 nm": 74, "650 nm": 74}, "permittivity_at_633_nm": {"ε1": -18, "ε2": 20}, "interband_ε2": {"0.5 eV": 109, "0.75 eV": 61, "1 eV": 39, "1.25 eV": 32, "1.5 eV": 25, "2 eV": 18, "3 eV": 10, "5 eV": 4.5}, "plasmonic_quality_−ε1/ε2_at_633_nm": 0.92, "colour_CIELAB": {"L*": 88, "a*": -2, "b*": 6, "C*": 6}, "sunlight_absorbed_by_an_opaque_piece_percent": 23, "daylight_through_a_10_nm_film_percent": 21, "absorption_of_a_small_sphere_in_water_um2_per_um3": {"400 to 700 nm": 15, "700 to 1350 nm": 2.6}, "mean_interband_ε2_from_800_to_2500_nm": 50}, "ground_state": {"method": "r²SCAN", "program": "dft", "energy_above_hull_meV_per_atom": 49, "magnetic_order": "none"}, "notes_on_the_results": {"notes": ["The mean ε₁ first rises through zero at 5.78 eV, but with an ε₂ of 3.9 that is too damped to count as a plasmon. With such a loss a zero counts only if its width is under a fifth of its energy, and this one's width is 2.70 eV. The mean ε has no plasmon up to 24 eV.", "The mean ε₂ of the transitions between bands is already over 1 at 0.3 eV, the lowest energy that is looked at, so no onset is given.", "The absorption of a small sphere of it in water has no strong, clear peak between 0.5 and 5 eV, but rises to 102 μm² per μm³ by 5 eV. The sphere's plasmon needs ε₁ near −3.5 and a small ε₂.", "The remaining notes are on the crystal's structure and ground state.", "Another structure of this formula, one from Alexandria in space group R-3m, lies 19 meV per atom below the crystal."]}, "run_times": {"this_property": ["r²SCAN single point with independent-particle optics (4 atoms, 11×11×11 k-mesh, 73 bands, k·p interpolation between the k-points): 33 s on 4 vCPUs (Intel Xeon)."]}}